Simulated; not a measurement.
{"formula": "K3NaTl2Br6", "space_group": "C2/m", "property": "refractive index and optical absorption", "method": {"name": "r²SCAN+rVV10 by independent particles, moved to HSE06's gap, without excitons, local fields, phonons or spin–orbit coupling", "program": "dft", "known_error": "In our tests on 54 crystals with direct gaps over 1.2 eV, it missed the refractive index measured below the gap by 3% on average, while Abbe numbers were about a quarter too high, and absorption near the edge was often only half the measured."}, "notes": ["If p, d or f levels of Tl form a band edge, spin–orbit coupling mixes them, which can shrink the spread between polarisations.", "The onsets share the error of HSE06's gap. In our tests on ten halides of Tl or Pb, HSE06 without spin–orbit coupling missed the measured gap by 0.3 eV on average, either way.", "In our tests on five halides of Tl or Pb, HSE06's gap with the coupling was 0.4 to 1.0 eV narrower than the measured one.", "Coordinates of k are in the reciprocal axes of the conventional cell.", "The remaining notes are on the crystal's structure and ground state.", "Without spin–orbit coupling, the gap in r²SCAN+rVV10 of a halide of Tl or Pb is typically about 10% too narrow.", "With spin–orbit coupling a gap in r²SCAN+rVV10 is usually too narrow, so it needn't be nearer the real one than the gap without."], "caution": "Some of these results are doubtful; see the notes after them.", "values": {"refractive_index_at_long_wavelengths": 1.82, "electronic_permittivity": 3.31, "refractive_index_at_589_nm": 1.87, "refractive_index_at_589_nm_by_polarisation": {"nearly perpendicular to the ab plane": 1.86, "along b": 1.87, "at 5° from a": 1.87}, "birefringence_at_long_wavelengths": 0.014, "birefringence_at_589_nm": 0.016, "abbe_number": 23, "onset_of_direct_absorption_at_1_per_μm_eV": 4.5, "onset_above_band_gap_eV": 0.14, "onset_of_direct_absorption_at_10_per_μm_eV": 4.94, "direct_absorption_at_589_nm_per_μm": 0, "efficiency_of_an_ideal_solar_cell_0.5_μm_thick_by_direct_absorption_percent": 0.0}, "structure": {"cell": {"a": 7.974, "b": 13.785, "c": 7.865, "beta": 109.82}, "sites": [["K", "2a", 0, 0, 0], ["K", "4g", 0, 0.3268, 0], ["Na", "2d", 0, 0.5, 0.5], ["Tl", "4h", 0, 0.1644, 0.5], ["Br", "4i", 0.2705, 0, 0.7468], ["Br", "8j", 0.2375, 0.3432, 0.7437]], "relaxed_in": "r²SCAN+rVV10", "starting_structure": "a calculated one from the Alexandria database"}, "ground_state": {"method": "r²SCAN+rVV10", "program": "dft", "energy_above_hull_meV_per_atom": 26, "magnetic_order": "none"}, "notes_on_the_results": {"notes": ["Every transition is moved up by 0.51 eV, which makes the least direct gap 4.43 eV, as in HSE06. The band gap in HSE06 is 4.36 eV, and without phonons nothing is absorbed between the two.", "The transition across r²SCAN+rVV10's least direct gap, at the zone-boundary point k = (0, 0, 0.5), is allowed: its Kane energy 2|p|²/m is 1.18 eV, as a mean over polarisations. That is summed over the 2 transitions within about 0.03 eV of the lowest.", "Some polarisation reaches 1 per μm at 4.44 eV, and at 4.86 eV all of them do, a spread of 0.43 eV. The first polarisation lies perpendicular to the ab plane and the last along a, 89° apart.", "Up to 11 eV, the mean ε₂, smoothed by 0.1 eV, has peaks of 6.9 at 6.2 eV and 3.7 at 9.2 eV.", "Spin–orbit coupling, which is left out, narrows the least direct gap by 0.21 eV, and may move the onsets by as much."]}, "run_times": {"this_property": ["HSE06 single point with band energies (12 atoms, 18 k-points, bands at 6 k-points): 17 s on 16 vCPUs (Intel Xeon).", "r²SCAN+rVV10 single point with independent-particle optics (12 atoms, 36 k-points, 122 bands, k·p interpolation between the k-points): 60 s on 4 vCPUs (Intel Xeon).", "r²SCAN+rVV10 single point with independent-particle optics (12 atoms, 36 k-points, 1 k-point for the optics, 33 empty bands): 34 s on 4 vCPUs (Intel Xeon).", "Together these used 11 vCPU-minutes."]}}